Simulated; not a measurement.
{"formula": "ScRuPdSn", "space_group": "F-43m", "property": "magnetic ground state among collinear orders", "method": {"name": "r²SCAN", "program": "dft", "known_error": "On metals with no moment on V to Ni or in an f shell in our tests, it told rightly whether a magnet has a net moment or is an antiferromagnet in 4 of 7, gave moments to 7 of 18 that have no magnetic order, and made weak magnets' moments several times too large. Its competing phases and elements may have used any of our builds. Put on one zero, their energies agreed within 0.13 meV per atom in nine of ten, but about one magnetic run in fifty ended in another state."}, "notes": ["The moments are spins alone, and a site's is that within a sphere whose radius is about 0.4 of its atom's shortest bond.", "The values with spin–orbit coupling rest on a further run, with no atom moved and the spins started along c. All the others leave it out."], "caution": "Some of these results are doubtful; see the notes after them.", "structure": {"cell": {"a": 6.451}, "sites": [["Sc", "4a", 0, 0, 0], ["Ru", "4c", 0.25, 0.25, 0.25], ["Pd", "4d", 0.75, 0.75, 0.75], ["Sn", "4b", 0.5, 0.5, 0.5]], "relaxed_in": "r²SCAN", "starting_structure": "a calculated one from the Open Quantum Materials Database"}, "values": {"magnetic_order": "ferromagnetic", "kind_of_order_is_decided_in_this_method": false, "net_moment_μB_per_formula_unit": 0.15, "magnetisation_T": 0.027, "site_moments_μB": {"Ru": 0.11, "Pd": 0.04}, "spin_polarisation_at_fermi_level_percent": -6, "with_spin_orbit": {"sizes_of_spin_moments_μB": {"Ru": 0.16}, "net_spin_moment_μB_per_formula_unit": 0.23}, "without_it_on_the_same_k_points": {"sizes_of_spin_moments_μB": {"Ru": 0.18}, "net_spin_moment_μB_per_formula_unit": 0.26}, "list_of_orders": [{"order": "parallel spins", "energy_meV_per_magnetic_atom": -1.1}, {"order": "no moments", "energy_meV_per_magnetic_atom": 0}]}, "ground_state": {"method": "r²SCAN", "program": "dft", "energy_above_hull_meV_per_atom": 57}, "notes_on_the_results": {"notes": ["By their coarse meshes of k-points, the list's energies can be several meV off.", "The polarisation is averaged over about 0.1 eV, and is negative since it favours the minority spin.", "The magnetic order is undecided, since the lowest states are too close to rank with confidence. The values are for one of them. DFT often gives a metal weak moments that the real one lacks, so this one's may not be real.", "No state is clearly lower than this one, of those found from five collinear starts. The list's distances and energies, per Ru, are from rougher runs with fewer k-points, on the structure relaxed from parallel spins. With the two compared states relaxed and with the full k-points, the best other state lies 0.6 meV per Ru higher. One rougher run, whose opposed spins are slight within the atomic spheres, ended 0.5 meV per Ru above parallel spins, and isn't counted among the other states.", "Its states at the Fermi level have no value with spin–orbit coupling, since the ground state and the further runs with it and without it don't all have the same net moment, which may or may not be the coupling's doing."]}}